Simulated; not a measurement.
{"material": "Sn(100) on MgTiO₃(10−14) (ilmenite structure)", "family": "metal films on oxides and halides", "design": {"metal": "Sn(100)", "substrate": "MgTiO3(10-14)"}, "interface": "Sn(100) on MgTiO₃(10−14) (ilmenite structure)", "metal_structure": "β-tin", "model": "A clean film on a clean face, at 0 K. It is strained to a common cell with at least six of its atoms to a layer, and never to a smaller one or a multiple of that, even where the two lattices match, so it usually meets the face at many different sites. The work of adhesion is the work to part them, or twice the metal's surface energy if that is less. The contact angle follows from it by the Young–Dupré equation.", "method": "r²SCAN+rVV10 with PAW at 450 eV, in the DFT code. The learned potential PET-MAD searched for the face's reconstruction and the film's placing, and DFT relaxed the lowest that it found, with the ceramic's lower half held and the film's outer layers rigid. There is no dipole correction. Each material's crystal and surface energy, and an insulator's band edges, were calculated once beforehand, and aren't among this design's timed runs.", "check_against_measurements": {"summary": "The work of adhesion was compared with published wetting, mostly read at second hand (Harding 1970, Ogino 1973, Li 1992, Gladkikh 2015, and others). Nearly all is of liquid drops, whose works were divided by 0.78, the median ratio of the liquids' measured tensions to the calculated surface energies. On 46 pairs, changes were 0.73 J/m² off, against 0.84 for predicting none, but changes of substrate alone were no better than predicting none, and Fe, Co and Ni on silica came out about 1 J/m² too low. So the least change is supported only for a change of metal. A single contact angle, fitted to all pairs, does better, at 0.60. Pairs that reacted in the laboratory were left out, though some are allowed here, such as Ti on MgO. The angle was not scored, and the height and the barrier are unchecked. Three pairs that were found later, on Y₂O₃ and BaTiO₃, were missed by 0.4 to 0.6 J/m², and leave those figures nearly as they are. Only 16 of the listed crystals were compared, so the rest are unchecked, as are films of Sb, Bi and compounds.", "properties": {"work of adhesion": {"bar": "missed, with an error in a change of 0.73 J/m² where at most 0.45 was allowed, and 73% of signs right where 80% were needed", "least_change_taken_as_resolved": "0.8 J/m²"}}, "failed": {"a work of adhesion's change between two substrates": "an error in a change of 0.68 J/m², against a bar of 0.45 and 0.60 for predicting no change"}}, "warnings": ["There is no Hubbard U, and no spin unless the metal is a magnet, so electrons that pass to the oxide's cations are poorly described."], "work_of_adhesion_J_per_m2": 0.49, "work_to_part_J_per_m2": 0.49, "work_to_part_before_sides_relax_J_per_m2": 0.64, "work_to_part_by_PET_MAD_J_per_m2": 0.17, "given_back_as_sides_relax_J_per_m2": {"film": 0.06, "ceramic": 0.09}, "contact_angle_degrees": 100, "metal_surface_energy_J_per_m2": 0.59, "ceramic_surface_energy_mean_of_both_faces_J_per_m2": 1.35, "first_layer_above_highest_ceramic_atom_angstrom": 2.26, "first_layer_to_nearest_ceramic_atom": {"Sn–O": {"least_angstrom": 2.23, "mean_angstrom": 3.14, "film_atoms": 16, "film_atoms_near_the_least": 3, "near_means_within_angstrom": 0.35}, "Sn–Mg": {"least_angstrom": 3.16, "mean_angstrom": 4.07, "film_atoms": 16, "film_atoms_near_the_least": 2, "near_means_within_angstrom": 0.35}, "Sn–Ti": {"least_angstrom": 3.47, "mean_angstrom": 4.06, "film_atoms": 16, "film_atoms_near_the_least": 7, "near_means_within_angstrom": 0.35}}, "in_the_top_angstrom_of_a_cell_of_the_bare_face": "3 O and 1 Ti", "area_angstrom2": 149.8, "film_principal_strains": [0.0347, -0.022], "angle_as_laid_between_film_shortest_in_plane_bond_and_face_shortest_repeat_degrees": 36.4, "k_mesh": [2, 2, 1], "electron_barrier_with_HSE06_edges_eV": 1.12, "ceramic_HSE06_gap_on_its_mesh_eV": 5.34, "barrier_range_over_the_middle_atoms_eV": 0.21, "barrier_definition": "The bulk's HSE06 conduction edge, lined up on the electrostatic potential at the slab's middle atoms, less the slab's r²SCAN+rVV10 Fermi level. The range is the span of those atoms' line-ups. That span is between single sites of a thin, relaxed slab, and isn't the mean's error. In 173 test designs the innermost atoms alone moved the mean by at most about 0.25 eV.", "bulk_HSE06_and_r2SCAN_edges_seconds_on_16_CPUs": 20, "crystals": ["MgTiO₃ is indexed in R-3, with a = 5.043 Å, c = 13.833 Å, as DFT relaxed it. It started from the Crystallography Open Database's entry 9003758, which PET-MAD relaxed first."], "structure_relaxed_by_PET_MAD": {"cell_angstrom": [[-0.48, 12.517, 0.0], [-11.811, -4.172, 0.0], [0.0, 0.0, 32.668]], "elements": ["O", "O", "O", "O", "O", "O", "O", "O", "O", "O", "O", "O", "Mg", "Mg", "Mg", "Mg", "Ti", "Ti", "Ti", "Ti", "Ti", "Ti", "Ti", "Ti", "Mg", "Mg", "Mg", "Mg", "O", "O", "O", "O", "O", "O", "O", "O", "O", "O", "O", "O", "O", "O", "O", "O", "O", "O", "O", "O", "O", "O", "O", "O", "Mg", "Mg", "Mg", "Mg", "Ti", "Ti", "Ti", "Ti", "Ti", "Ti", "Ti", "Ti", "Mg", "Mg", "Mg", "Mg", "O", "O", "O", "O", "O", "O", "O", "O", "O", "O", "O", "O", "O", "O", "O", "O", "O", "O", "O", "O", "O", "O", "O", "O", "Mg", "Mg", "Mg", "Mg", "Ti", "Ti", "Ti", "Ti", "Ti", "Ti", "Ti", "Ti", "Mg", "Mg", "Mg", "Mg", "O", "O", "O", "O", "O", "O", "O", "O", "O", "O", "O", "O", "O", "O", "O", "O", "O", "O", "O", "O", "O", "O", "O", "O", "Mg", "Mg", "Mg", "Mg", "Ti", "Ti", "Ti", "Ti", "Ti", "Ti", "Ti", "Ti", "Mg", "Mg", "Mg", "Mg", "O", "O", "O", "O", "O", "O", "O", "O", "O", "O", "O", "O", "Sn", "Sn", "Sn", "Sn", "Sn", "Sn", "Sn", "Sn", "Sn", "Sn", "Sn", "Sn", "Sn", "Sn", "Sn", "Sn", "Sn", "Sn", "Sn", "Sn", "Sn", "Sn", "Sn", "Sn", "Sn", "Sn", "Sn", "Sn", "Sn", "Sn", "Sn", "Sn", "Sn", "Sn", "Sn", "Sn", "Sn", "Sn", "Sn", "Sn", "Sn", "Sn", "Sn", "Sn", "Sn", "Sn", "Sn", "Sn", "Sn", "Sn", "Sn", "Sn", "Sn", "Sn", "Sn", "Sn", "Sn", "Sn", "Sn", "Sn", "Sn", "Sn", "Sn", "Sn"], "positions_angstrom": [[-9.912, 2.451, 5.5], [-0.934, 2.451, 5.5], [-7.08, 6.624, 5.5], [-4.247, 10.796, 5.5], [-0.797, 7.39, 6.184], [-3.63, 3.218, 6.184], [-9.776, 7.39, 6.184], [-6.463, -0.955, 6.184], [-7.519, 4.124, 6.15], [-10.352, -0.049, 6.15], [-4.686, 8.296, 6.15], [-1.374, -0.049, 6.15], [-2.753, 8.07, 6.618], [-5.586, 3.898, 6.618], [-11.731, 8.07, 6.618], [-8.418, -0.275, 6.618], [-11.406, 1.843, 6.478], [-2.428, 1.843, 6.478], [-8.574, 6.015, 6.478], [-5.741, 10.188, 6.478], [-8.815, 3.041, 6.797], [-11.648, -1.131, 6.797], [-5.982, 7.214, 6.797], [-3.149, 11.386, 6.797], [-11.886, 4.89, 7.056], [-2.908, 4.89, 7.056], [-9.054, 9.063, 7.056], [-5.741, 0.718, 7.056], [-9.894, 4.713, 7.119], [-0.916, 4.713, 7.119], [-7.061, 8.885, 7.119], [-3.748, 0.54, 7.119], [-2.042, 9.806, 7.176], [-4.874, 5.633, 7.176], [-10.54, -2.712, 7.176], [-7.707, 1.461, 7.176], [-10.497, 2.239, 8.0], [-1.518, 2.239, 8.0], [-7.664, 6.412, 8.0], [-4.831, 10.584, 8.0], [-11.73, 6.767, 8.139], [-2.752, 6.767, 8.139], [-8.418, -1.578, 8.139], [-5.585, 2.595, 8.139], [-8.263, 3.43, 8.873], [-11.096, -0.743, 8.873], [-5.43, 7.602, 8.873], [-2.118, -0.743, 8.873], [-0.476, 8.452, 8.94], [-3.309, 4.28, 8.94], [-9.455, 8.452, 8.94], [-6.142, 0.107, 8.94], [-10.276, 3.95, 9.203], [-1.298, 3.95, 9.203], [-7.443, 8.123, 9.203], [-4.131, -0.222, 9.203], [-1.605, 10.254, 9.178], [-4.438, 6.082, 9.178], [-10.104, -2.263, 9.178], [-7.271, 1.909, 9.178], [-1.737, 7.272, 9.631], [-4.57, 3.1, 9.631], [-10.715, 7.272, 9.631], [-7.402, -1.072, 9.631], [-10.489, 1.04, 9.638], [-1.51, 1.04, 9.638], [-7.656, 5.212, 9.638], [-4.823, 9.385, 9.638], [-2.835, 9.045, 9.895], [-5.668, 4.873, 9.895], [-11.334, -3.472, 9.895], [-8.5, 0.7, 9.895], [-9.699, 5.748, 9.95], [-0.72, 5.748, 9.95], [-6.866, 9.921, 9.95], [-3.553, 1.576, 9.95], [-0.562, 10.712, 10.678], [-3.394, 6.539, 10.678], [-9.06, -1.806, 10.678], [-6.227, 2.367, 10.678], [-10.335, 2.782, 10.856], [-1.357, 2.782, 10.856], [-7.502, 6.955, 10.856], [-4.19, -1.39, 10.856], [-1.194, 7.738, 11.612], [-4.029, 3.559, 11.612], [-10.176, 7.736, 11.614], [-6.862, -0.612, 11.611], [-8.066, 4.448, 11.65], [-10.9, 0.277, 11.648], [-5.229, 8.622, 11.654], [-1.921, 0.277, 11.653], [-3.237, 8.281, 11.879], [-6.074, 4.106, 11.877], [-12.22, 8.287, 11.873], [-8.907, -0.061, 11.871], [-11.999, 2.043, 11.91], [-3.02, 2.037, 11.908], [-9.162, 6.214, 11.906], [-6.331, 10.38, 11.906], [-9.32, 3.261, 12.337], [-0.339, 3.258, 12.334], [-6.469, 7.41, 12.34], [-3.164, -0.93, 12.342], [-0.606, 9.545, 12.324], [-3.449, 5.37, 12.312], [-9.108, -2.971, 12.314], [-6.274, 1.195, 12.307], [-10.413, 5.019, 12.622], [-1.441, 5.019, 12.612], [-7.584, 9.197, 12.609], [-4.272, 0.85, 12.614], [-8.303, 1.722, 12.678], [-11.138, -2.443, 12.694], [-5.468, 5.887, 12.674], [-2.635, 10.067, 12.697], [-10.979, 2.536, 13.42], [-1.995, 2.538, 13.423], [-8.136, 6.705, 13.416], [-4.824, -1.638, 13.422], [-12.222, 7.098, 13.546], [-3.251, 7.078, 13.54], [-8.91, -1.256, 13.545], [-6.082, 2.905, 13.555], [-8.842, 3.682, 14.377], [-11.673, -0.47, 14.396], [-6.021, 7.85, 14.384], [-2.695, -0.484, 14.395], [-1.018, 8.781, 14.43], [-3.845, 4.573, 14.428], [-9.976, 8.786, 14.416], [-6.669, 0.407, 14.42], [-10.834, 4.364, 14.542], [-1.855, 4.377, 14.503], [-7.988, 8.545, 14.488], [-4.677, 0.212, 14.491], [-7.816, 2.098, 14.658], [-10.633, -2.044, 14.683], [-4.933, 6.286, 14.709], [-2.105, 10.458, 14.71], [-2.313, 7.471, 15.052], [-5.144, 3.316, 15.051], [-11.239, 7.49, 15.019], [-7.944, -0.872, 15.027], [-11.017, 1.295, 15.018], [-2.03, 1.268, 14.993], [-8.148, 5.424, 14.982], [-5.329, 9.59, 14.985], [-9.039, 1.0, 15.378], [-0.057, 1.041, 15.396], [-6.186, 5.158, 15.396], [-3.365, 9.392, 15.412], [-10.112, 6.104, 15.305], [-1.171, 6.076, 15.337], [-6.815, -2.269, 15.333], [-3.998, 1.912, 15.352], [-0.961, 11.027, 16.089], [-3.844, 6.862, 16.036], [-9.494, -1.513, 16.08], [-6.716, 2.62, 16.075], [-8.278, 4.994, 18.418], [-7.041, 11.768, 18.551], [-11.182, 3.843, 17.935], [-10.021, 10.776, 18.24], [-14.053, 2.911, 18.702], [-12.909, 9.636, 18.567], [-17.068, 1.868, 18.638], [-15.854, 8.617, 18.359], [-9.373, 7.805, 18.353], [-7.223, 2.208, 18.17], [-12.312, 6.682, 18.247], [-10.291, 1.096, 18.659], [-15.235, 5.637, 18.6], [-13.343, 0.005, 18.344], [-6.377, 8.799, 18.369], [-16.211, -0.998, 18.68], [-7.471, 8.438, 21.181], [-5.823, 2.674, 21.343], [-10.397, 7.354, 21.195], [-8.697, 1.651, 21.297], [-13.357, 6.338, 21.335], [-11.704, 0.554, 21.258], [-16.359, 5.278, 21.341], [-14.58, -0.459, 21.245], [-7.104, 5.415, 21.24], [-5.828, 12.197, 21.262], [-10.072, 4.329, 20.854], [-8.81, 11.132, 21.33], [-12.899, 3.332, 21.399], [-11.712, 10.07, 21.336], [-15.891, 2.275, 21.385], [-14.716, 9.028, 21.2], [-7.97, 5.061, 24.235], [-6.734, 11.841, 24.235], [-10.923, 4.018, 24.235], [-9.686, 10.798, 24.235], [-13.876, 2.974, 24.235], [-12.639, 9.755, 24.235], [-16.829, 1.931, 24.235], [-15.592, 8.712, 24.235], [-9.567, 7.668, 24.235], [-7.85, 1.931, 24.235], [-12.519, 6.625, 24.235], [-10.803, 0.888, 24.235], [-15.472, 5.582, 24.235], [-13.756, -0.155, 24.235], [-6.614, 8.712, 24.235], [-16.709, -1.198, 24.235], [-7.352, 8.451, 27.168], [-5.636, 2.714, 27.168], [-10.305, 7.408, 27.168], [-8.589, 1.67, 27.168], [-13.258, 6.364, 27.168], [-11.541, 0.627, 27.168], [-16.21, 5.321, 27.168], [-14.494, -0.416, 27.168], [-7.232, 5.321, 27.168], [-5.996, 12.102, 27.168], [-10.185, 4.278, 27.168], [-8.948, 11.059, 27.168], [-13.138, 3.235, 27.168], [-11.901, 10.015, 27.168], [-16.09, 2.192, 27.168], [-14.854, 8.972, 27.168]]}, "structure_relaxed_by_DFT": {"cell_angstrom": [[-0.48, 12.517, 0.0], [-11.811, -4.172, 0.0], [0.0, 0.0, 32.668]], "elements": ["O", "O", "O", "O", "O", "O", "O", "O", "O", "O", "O", "O", "Mg", "Mg", "Mg", "Mg", "Ti", "Ti", "Ti", "Ti", "Ti", "Ti", "Ti", "Ti", "Mg", "Mg", "Mg", "Mg", "O", "O", "O", "O", "O", "O", "O", "O", "O", "O", "O", "O", "O", "O", "O", "O", "O", "O", "O", "O", "O", "O", "O", "O", "Mg", "Mg", "Mg", "Mg", "Ti", "Ti", "Ti", "Ti", "Ti", "Ti", "Ti", "Ti", "Mg", "Mg", "Mg", "Mg", "O", "O", "O", "O", "O", "O", "O", "O", "O", "O", "O", "O", "O", "O", "O", "O", "O", "O", "O", "O", "O", "O", "O", "O", "Mg", "Mg", "Mg", "Mg", "Ti", "Ti", "Ti", "Ti", "Ti", "Ti", "Ti", "Ti", "Mg", "Mg", "Mg", "Mg", "O", "O", "O", "O", "O", "O", "O", "O", "O", "O", "O", "O", "O", "O", "O", "O", "O", "O", "O", "O", "O", "O", "O", "O", "Mg", "Mg", "Mg", "Mg", "Ti", "Ti", "Ti", "Ti", "Ti", "Ti", "Ti", "Ti", "Mg", "Mg", "Mg", "Mg", "O", "O", "O", "O", "O", "O", "O", "O", "O", "O", "O", "O", "Sn", "Sn", "Sn", "Sn", "Sn", "Sn", "Sn", "Sn", "Sn", "Sn", "Sn", "Sn", "Sn", "Sn", "Sn", "Sn", "Sn", "Sn", "Sn", "Sn", "Sn", "Sn", "Sn", "Sn", "Sn", "Sn", "Sn", "Sn", "Sn", "Sn", "Sn", "Sn", "Sn", "Sn", "Sn", "Sn", "Sn", "Sn", "Sn", "Sn", "Sn", "Sn", "Sn", "Sn", "Sn", "Sn", "Sn", "Sn", "Sn", "Sn", "Sn", "Sn", "Sn", "Sn", "Sn", "Sn", "Sn", "Sn", "Sn", "Sn", "Sn", "Sn", "Sn", "Sn"], "positions_angstrom": [[-9.912, 2.451, 5.5], [-0.934, 2.451, 5.5], [-7.08, 6.624, 5.5], [-4.247, 10.796, 5.5], [-0.797, 7.39, 6.184], [-3.63, 3.218, 6.184], [-9.776, 7.39, 6.184], [-6.463, -0.955, 6.184], [-7.519, 4.124, 6.15], [-10.352, -0.049, 6.15], [-4.686, 8.296, 6.15], [-1.374, -0.049, 6.15], [-2.753, 8.07, 6.618], [-5.586, 3.898, 6.618], [-11.731, 8.07, 6.618], [-8.418, -0.275, 6.618], [-11.406, 1.843, 6.478], [-2.428, 1.843, 6.478], [-8.574, 6.015, 6.478], [-5.741, 10.188, 6.478], [-8.815, 3.041, 6.797], [-11.648, -1.131, 6.797], [-5.982, 7.214, 6.797], [-3.149, 11.386, 6.797], [-11.886, 4.89, 7.056], [-2.908, 4.89, 7.056], [-9.054, 9.063, 7.056], [-5.741, 0.718, 7.056], [-9.894, 4.713, 7.119], [-0.916, 4.713, 7.119], [-7.061, 8.885, 7.119], [-3.748, 0.54, 7.119], [-2.042, 9.806, 7.176], [-4.874, 5.633, 7.176], [-10.54, -2.712, 7.176], [-7.707, 1.461, 7.176], [-10.497, 2.239, 8.0], [-1.518, 2.239, 8.0], [-7.664, 6.412, 8.0], [-4.831, 10.584, 8.0], [-11.73, 6.767, 8.139], [-2.752, 6.767, 8.139], [-8.418, -1.578, 8.139], [-5.585, 2.595, 8.139], [-8.263, 3.43, 8.873], [-11.096, -0.743, 8.873], [-5.43, 7.602, 8.873], [-2.118, -0.743, 8.873], [-0.476, 8.452, 8.94], [-3.309, 4.28, 8.94], [-9.455, 8.452, 8.94], [-6.142, 0.107, 8.94], [-10.276, 3.95, 9.203], [-1.298, 3.95, 9.203], [-7.443, 8.123, 9.203], [-4.131, -0.222, 9.203], [-1.605, 10.254, 9.178], [-4.438, 6.082, 9.178], [-10.104, -2.263, 9.178], [-7.271, 1.909, 9.178], [-1.737, 7.272, 9.631], [-4.57, 3.1, 9.631], [-10.715, 7.272, 9.631], [-7.402, -1.072, 9.631], [-10.489, 1.04, 9.638], [-1.51, 1.04, 9.638], [-7.656, 5.212, 9.638], [-4.823, 9.385, 9.638], [-2.835, 9.045, 9.895], [-5.668, 4.873, 9.895], [-11.334, -3.472, 9.895], [-8.5, 0.7, 9.895], [-9.699, 5.748, 9.95], [-0.72, 5.748, 9.95], [-6.866, 9.921, 9.95], [-3.553, 1.576, 9.95], [-0.562, 10.712, 10.678], [-3.394, 6.539, 10.678], [-9.06, -1.806, 10.678], [-6.227, 2.367, 10.678], [-10.335, 2.782, 10.856], [-1.357, 2.782, 10.856], [-7.502, 6.955, 10.856], [-4.19, -1.39, 10.856], [-1.194, 7.743, 11.587], [-4.027, 3.565, 11.584], [-10.174, 7.741, 11.587], [-6.862, -0.607, 11.583], [-8.066, 4.452, 11.623], [-10.897, 0.28, 11.625], [-5.228, 8.624, 11.627], [-1.918, 0.28, 11.625], [-3.239, 8.286, 11.893], [-6.077, 4.109, 11.894], [-12.221, 8.293, 11.89], [-8.909, -0.056, 11.892], [-11.985, 2.051, 11.922], [-3.009, 2.044, 11.918], [-9.156, 6.217, 11.921], [-6.32, 10.387, 11.918], [-9.307, 3.266, 12.352], [-0.327, 3.265, 12.345], [-6.46, 7.419, 12.346], [-3.151, -0.922, 12.35], [-0.6, 9.54, 12.345], [-3.441, 5.365, 12.328], [-9.104, -2.974, 12.332], [-6.269, 1.189, 12.322], [-10.411, 5.028, 12.617], [-1.437, 5.028, 12.602], [-7.582, 9.204, 12.598], [-4.268, 0.858, 12.601], [-8.297, 1.73, 12.647], [-11.133, -2.431, 12.665], [-5.462, 5.895, 12.643], [-2.634, 10.072, 12.664], [-10.975, 2.537, 13.413], [-1.988, 2.538, 13.411], [-8.13, 6.704, 13.407], [-4.821, -1.639, 13.411], [-12.226, 7.112, 13.524], [-3.247, 7.093, 13.526], [-8.907, -1.24, 13.536], [-6.071, 2.914, 13.532], [-8.82, 3.693, 14.331], [-11.659, -0.452, 14.366], [-6.01, 7.861, 14.343], [-2.684, -0.47, 14.345], [-1.019, 8.793, 14.373], [-3.835, 4.592, 14.365], [-9.97, 8.803, 14.349], [-6.659, 0.419, 14.351], [-10.83, 4.373, 14.581], [-1.846, 4.393, 14.511], [-7.986, 8.558, 14.501], [-4.668, 0.228, 14.506], [-7.782, 2.105, 14.648], [-10.602, -2.029, 14.678], [-4.919, 6.287, 14.682], [-2.091, 10.46, 14.692], [-2.315, 7.491, 15.046], [-5.135, 3.331, 15.038], [-11.236, 7.517, 15.0], [-7.934, -0.846, 15.025], [-11.002, 1.308, 15.044], [-2.012, 1.267, 15.0], [-8.144, 5.424, 15.006], [-5.326, 9.592, 14.998], [-9.015, 1.007, 15.359], [-0.036, 1.048, 15.371], [-6.172, 5.16, 15.36], [-3.361, 9.395, 15.393], [-10.104, 6.139, 15.248], [-1.172, 6.101, 15.306], [-6.806, -2.249, 15.287], [-3.976, 1.94, 15.307], [-0.971, 11.034, 16.045], [-3.848, 6.859, 16.014], [-9.481, -1.514, 16.06], [-6.696, 2.622, 16.039], [-8.114, 5.055, 18.253], [-6.958, 11.79, 18.291], [-11.075, 3.856, 17.692], [-9.977, 10.768, 18.281], [-13.888, 2.952, 18.573], [-12.883, 9.591, 18.508], [-16.958, 1.914, 18.546], [-15.819, 8.597, 18.22], [-9.352, 7.813, 18.19], [-7.239, 2.206, 18.211], [-12.231, 6.669, 18.213], [-10.306, 1.076, 18.538], [-15.171, 5.629, 18.58], [-13.301, 0.002, 18.262], [-6.372, 8.806, 18.272], [-16.176, -0.983, 18.504], [-7.454, 8.452, 21.064], [-5.874, 2.673, 21.254], [-10.378, 7.357, 21.077], [-8.813, 1.63, 21.247], [-13.379, 6.312, 21.273], [-11.773, 0.534, 21.147], [-16.376, 5.294, 21.304], [-14.68, -0.486, 21.126], [-7.094, 5.425, 21.13], [-5.831, 12.216, 21.028], [-10.058, 4.344, 20.59], [-8.765, 11.149, 21.289], [-12.905, 3.321, 21.347], [-11.674, 10.074, 21.312], [-15.858, 2.296, 21.348], [-14.679, 9.023, 21.117], [-7.987, 5.064, 24.149], [-6.75, 11.844, 24.149], [-10.94, 4.021, 24.149], [-9.703, 10.801, 24.149], [-13.893, 2.978, 24.149], [-12.656, 9.758, 24.149], [-16.846, 1.934, 24.149], [-15.609, 8.715, 24.149], [-9.584, 7.672, 24.149], [-7.867, 1.934, 24.149], [-12.536, 6.628, 24.149], [-10.82, 0.891, 24.149], [-15.489, 5.585, 24.149], [-13.773, -0.152, 24.149], [-6.631, 8.715, 24.149], [-16.726, -1.195, 24.149], [-7.369, 8.454, 27.083], [-5.653, 2.717, 27.083], [-10.322, 7.411, 27.083], [-8.606, 1.674, 27.083], [-13.274, 6.368, 27.083], [-11.558, 0.631, 27.083], [-16.227, 5.325, 27.083], [-14.511, -0.413, 27.083], [-7.249, 5.325, 27.083], [-6.012, 12.105, 27.083], [-10.202, 4.282, 27.083], [-8.965, 11.062, 27.083], [-13.155, 3.238, 27.083], [-11.918, 10.019, 27.083], [-16.107, 2.195, 27.083], [-14.871, 8.976, 27.083]]}, "run_times": ["search of a film's placings with PET-MAD (224 atoms): 174 s on 16 vCPUs (AMD EPYC).", "r²SCAN+rVV10 relaxation of a slab, 5 runs (64 to 224 atoms): 61 to 792 s each on 16 vCPUs (AMD EPYC, Intel Xeon).", "r²SCAN+rVV10 levels of a slab (224 atoms): 202 s on 16 vCPUs (AMD EPYC)."]}